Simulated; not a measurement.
{"formula": "RbCuGa2Cl8", "space_group": "P-3", "property": "effective masses", "method": {"name": "r²SCAN+rVV10 without spin–orbit coupling or phonons, as the bare bands' conductivity masses, averaged over each edge's carriers at 300 K", "program": "The DFT code and BoltzTraP2 26.3.1"}, "notes": ["A carrier's mass is the harmonic mean over directions.", "The distance to the next band is the least at one k-point, among the states within 0.1 eV of the edge.", "The remaining notes are on the crystal's structure and ground state.", "r²SCAN binds monovalent Cu in halides too weakly against divalent Cu and the metal, by 0.3 to 0.5 eV for each Cu atom in our tests against measurement. So it makes the real CuCl, CuBr and CuI unstable, and halides with less Cu too stable.", "r²SCAN+rVV10 puts Cu's and Ag's filled d levels too high, so such a compound's gap is typically 1 to 2 eV too narrow, and can close."], "caution": "Some of these results are doubtful; see the notes after them.", "structure": {"cell": {"a": 6.228, "c": 8.833}, "sites": [["Rb", "1a", 0, 0, 0], ["Cu", "1b", 0, 0, 0.5], ["Ga", "2d", "1/3", "2/3", 0.258], ["Cl", "2d", "1/3", "2/3", 0.0105], ["Cl", "6g", 0.0025, 0.3254, 0.3319]], "relaxed_in": "r²SCAN+rVV10", "starting_structure": "a calculated one from the Alexandria database"}, "values": {"electron_mass_mₑ": 0.5, "electron_masses_by_direction_mₑ": {"in the ab plane": 0.49, "along c": 0.52}, "electron_density_of_states_mass_mₑ": 0.49, "effective_density_of_conduction_states_at_300_K_per_cm3": 8.5e+18, "conduction_bottom_at": "Γ", "distance_to_the_next_conduction_band_eV": 0.81, "hole_mass_mₑ": 33, "hole_masses_by_direction_mₑ": {"in the ab plane": 37, "along c": 27}, "hole_density_of_states_mass_mₑ": 30, "effective_density_of_valence_states_at_300_K_per_cm3": 4.2e+21, "valence_top_at": "M", "distance_to_the_next_valence_band_eV": 0.0}, "ground_state": {"method": "r²SCAN+rVV10", "program": "dft", "energy_above_hull_meV_per_atom": 17, "magnetic_order": "none"}, "notes_on_the_results": {"notes": ["The valence band comes within 0.02 eV of its top at Γ too.", "The gap of these bands, 2.10 eV, is well under HSE06's with spin–orbit coupling, 3.61, so their edges may be other states than the real ones, or have other shapes.", "A check of the slopes at some points suggests that the interpolation makes the holes about 12% too heavy."], "on_the_method": {"known_error": "We have no test on bands as narrow as its holes', whose masses depend strongly on the functional, and whose real carriers often hop as small polarons."}}, "run_times": {"this_property": ["r²SCAN+rVV10 single point with band energies, 5 runs (12 atoms, 36 k-points): from 8 s (bands at 38 k-points) to 34 s (bands at 320 k-points) on 16 vCPUs (Intel Xeon), summing to 92 s.", "BoltzTraP2, band interpolation and Boltzmann transport (12 atoms, 3 bands, 238 irreducible k-points): 4 s on 4 vCPUs (AMD EPYC).", "Together these used 25 vCPU-minutes."]}}